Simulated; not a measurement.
{"formula": "Sc2MgAu4In", "space_group": "R-3m", "property": "relaxed structure and formation energy", "method": {"name": "r²SCAN", "program": "our DFT code", "known_error": "On alloys and other crystals with few anions or none in our tests, it missed measured formation enthalpies by 0.05 eV per atom and volumes by 1.5% on average. Its competing phases and elements may have used any of our builds. Put on one zero, their energies agreed within 0.13 meV per atom in nine of ten, but about one magnetic run in fifty ended in another state."}, "notes": ["A learned potential took the relaxation's first steps, and DFT finished it. No distortion of lower symmetry was looked for, except any that an order of spins or orbitals brings, so the crystal may be unstable against one.", "The values with spin–orbit coupling rest on a further run, with no atom moved. All the others leave it out. In our tests on six compounds, our DFT code and VASP differed by 0.01 eV per atom on average in the coupling's effect on the formation energy.", "The hull is built from a list of measured and predicted phases of these elements, in the same method. Most of those were relaxed by a learned potential and then loosely by DFT, which in a few left the potential's cell as it was.", "In our tests the cohesive energies of 22 transition metals missed by 0.4 eV per atom on average, and a compound carries its elements' errors in proportion.", "The states at the Fermi level are averaged over about 0.1 eV.", "A label such as Au1 counts that element's sites, in the structure's order.", "The formation energy is relative to hcp Sc (ferromagnetic in r²SCAN, unlike the real metal; the moments lower that metal by about 40 meV per Sc atom), hcp Mg, fcc Au and tetragonal In.", "Our list of phases has no other structure of this formula, so none was compared."], "values": {"formation_energy_eV_per_atom": -0.743, "energy_above_hull_meV_per_atom": 17, "cohesive_energy_eV_per_atom": 3.98, "band_gap_eV": 0.0, "states_at_fermi_level_per_eV_per_atom": 0.42, "unenhanced_sommerfeld_coefficient_mJ_per_K2_per_mol_of_atoms": 0.99, "density_g_per_cm3": 11.25, "volume_Å3_per_atom": 18.76, "magnetic_order": "none", "formation_energy_with_spin_orbit_eV_per_atom": -0.76, "band_gap_with_spin_orbit_eV": 0.0, "states_at_fermi_level_with_spin_orbit_per_eV_per_atom": 0.4, "dimensions_of_bonding": 3, "is_polar": false, "nearest_neighbours_Å": {"Mg–Au": 2.79, "Sc–Au": 2.84, "Au–In": 2.94}, "neighbours": {"Sc": "8 Au at 2.84 to 2.99 Å and 3 In at 3.32 Å", "Mg": "8 Au (2 at 2.79 and 6 at 2.86 Å) [cube]", "Au1": "1 Mg at 2.79 Å, 4 Sc (3 at 2.85 and 1 at 2.99 Å), 3 In at 2.94 Å and 3 Au at 3.34 Å", "Au2": "4 Sc (1 at 2.84 and 3 at 2.95 Å), 3 Mg at 2.86 Å, 1 In at 3.02 Å and 6 Au (3 at 3.23 and 3 at 3.34 Å)", "In": "8 Au (6 at 2.94 and 2 at 3.02 Å) and 6 Sc at 3.32 Å"}, "shortest_distances_of_other_pairs_Å": {"Sc–Mg": 3.37}, "lowest_mixture_of_other_formulas": [{"formula": "ScAu2", "space_group": "I4/mmm", "share_of_atoms": 0.375, "formation_energy_eV_per_atom": -0.874, "structure_is_from": "the Materials Project"}, {"formula": "ScAuIn", "space_group": "P-62c", "share_of_atoms": 0.375, "formation_energy_eV_per_atom": -0.748, "structure_is_by_analogy": true}, {"formula": "MgAu", "space_group": "Pm-3m", "share_of_atoms": 0.25, "formation_energy_eV_per_atom": -0.61, "structure_is_from": "the Materials Project"}], "energy_above_that_mixture_meV_per_atom": 17}, "structure": {"cell": {"a": 4.726, "c": 23.285}, "sites": [["Sc", "6c", 0, 0, 0.2482], ["Mg", "3a", 0, 0, 0], ["Au", "6c", 0, 0, 0.1198], ["Au", "6c", 0, 0, 0.3703], ["In", "3b", 0, 0, 0.5]], "relaxed_in": "r²SCAN", "before_relaxation": {"source": "a calculated one from the Alexandria database", "space_group": "R-3m", "cell": {"a": 4.765, "c": 23.43}, "sites": [["Sc", "6c", 0, 0, 0.2479], ["Mg", "3a", 0, 0, 0], ["Au", "6c", 0, 0, 0.12], ["Au", "6c", 0, 0, 0.3704], ["In", "3b", 0, 0, 0.5]]}}, "notes_on_the_results": {"notes": ["No lower state came from starting with parallel or opposed spins."]}, "run_times": {"relaxation_and_ground_state": ["The learned potential PET-MAD, first guess at the structure, which DFT may not use (8 atoms): 14 s on 4 vCPUs (AMD EPYC).", "Our DFT code, r²SCAN single point, 9 runs: from 7 s (8 atoms, 256 k-points, light settings) to 25 s (16 atoms, 128 k-points, spin-polarised, light settings) on 4 vCPUs (AMD EPYC), summing to 2.4 min.", "Our DFT code, r²SCAN single point, 2 runs (16 atoms, 128 k-points, spin-polarised, light settings): 13 to 20 s each on 16 vCPUs (AMD EPYC).", "Our DFT code, r²SCAN relaxation (8 atoms, 256 k-points, 5 steps): 18 s on 4 vCPUs (AMD EPYC).", "Our DFT code, r²SCAN relaxation (8 atoms, 784 k-points, 4 steps): 12 s on 16 vCPUs (AMD EPYC).", "Our DFT code, r²SCAN single point with band energies (8 atoms, 338 k-points, bands at 154 k-points): 10 s on 16 vCPUs (AMD EPYC).", "Our DFT code, r²SCAN single point with density of states (8 atoms, 108 k-points, 864-point k-mesh for the density of states): 14 s on 4 vCPUs (AMD EPYC).", "Our DFT code, r²SCAN+SOC single point with density of states (8 atoms, 108 k-points, 864-point k-mesh for the density of states): 23 s on 16 vCPUs (AMD EPYC).", "Together these used 33 vCPU-minutes."]}}